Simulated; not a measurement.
{"material": "amorphous Ge₃₄Te₃₉Se₂₇", "family": "selector and phase-change alloys", "design": {"base": "Ge", "second": "Te", "second_percent": 39, "third": "Se", "third_percent": 27, "fourth": null, "fourth_percent": 0}, "nominal_atomic_percent": {"Ge": 34.0, "Se": 27.0, "Te": 39.0}, "method": "One cell of this glass, which learned potentials quenched from the melt and DFT then relaxed. One cell's values scatter about the glass's. The melts were cooled under a load, which was chosen to bring six trial glasses near their measured densities. So fast a quench leaves more disorder than a real glass has, and the composition may really crystallise or unmix. VASP then calculated the cells in r²SCAN+rVV10 at one k-point, without spin. A cell counts as relaxed if no force is over 0.15 eV/Å. A learned potential proposes how the ions follow a strain or a field, and directions in which it slides are pinned. That can leave one cell's modulus a fifth too high. The moduli are Voigt's averages, an upper bound. Neighbours are counted within 0.4 Å of the sum of their covalent radii but not across four-membered rings, and their means are over the atoms. The mean bond length averages each kind of bond's median. The formation energy is from the elements' crystals and molecules, whose runs had their own cutoff and k-meshes, with no correction. The electrons' responses are plain r²SCAN's. The spectrum is of independent electrons on a finer mesh, with the empty bands raised by HSE06's shift. Tauc's line is fitted where α is 100,000 to 400,000 per cm. The index is at 1550 nm, from that spectrum alone. The index leaves out the defects' absorption, below the Tauc gap or under 0.25 eV in r²SCAN. A nearly gapless cell's index can be a fifth from the others'.", "check_against_measurements": {"summary": "Against measurements on chalcogenide films and glasses, this method's mean error, and its root-mean-square error in a change, were: density 3% low and 4% (32 cases, and 1 with no value); Young's modulus 14% low and 20% (32 cases); index 7% high and 11% (18 cases); dielectric constant κ 4% high and 24% (8 cases, and 2 with no value); Tauc gap 22% low and 29% (27 cases). Over amorphous materials of all sorts, they were 1% high and 2% for 50 bond lengths, and 1% high and 13% for 53 coordination numbers. Between like materials the Tauc gap did no better than predicting no change. There were too few cases to judge dielectric constant κ. No formation energy or thermal conductivity was compared.", "properties": {"density": {"bar": "met", "least_change_taken_as_resolved": "10%"}, "Young's modulus": {"bar": "missed, with an error in a change of 20%, against a bar of 13% and 44% for predicting no change", "least_change_taken_as_resolved": "22%"}, "refractive index": {"bar": "missed, with an error in a change of 11%, against a bar of 3.5% and 22% for predicting no change", "least_change_taken_as_resolved": "13%"}, "mean bond length": {"bar": "missed, with an error in a change of 2.7% among films, against a bar of 2% and 22% for predicting no change", "least_change_taken_as_resolved": "4%"}, "mean coordination number": {"bar": "missed, with an error in a change of 13% (15% among films), against a bar of 10% and 69% for predicting no change", "least_change_taken_as_resolved": "17%"}}, "failed": {"Tauc gap, between like materials": "an error in a change of 29%, against a bar of 9% and 24% for predicting no change"}}, "atoms_in_the_cell": {"Ge": 34, "Se": 27, "Te": 39}, "density_g_per_cm3": 4.884, "youngs_modulus_gpa": 18.146, "mean_coordination": 2.7, "mean_bond_length_angstrom": 2.553, "formation_energy_ev_per_atom": -0.041, "static_dielectric_constant": 17.032, "refractive_index": 3.586, "tauc_gap_ev": 0.899, "bulk_modulus_gpa": 14.129, "shear_modulus_gpa": 7.055, "electronic_dielectric_constant": 10.62, "hse06_gap_between_levels_at_gamma_ev": 0.619, "failures": [], "structure_from_the_learned_potential": {"cubic_cell_side_angstrom": 14.779, "positions_angstrom": {"Ge": [[12.478, 0.394, 6.905], [2.38, 8.835, 6.65], [8.671, 11.011, 0.614], [10.764, 6.344, 5.304], [13.221, 2.23, 11.107], [6.919, 14.153, 8.691], [4.104, 1.307, 6.802], [4.326, 11.365, 0.925], [8.095, 10.341, 8.407], [14.409, 12.22, 9.928], [8.465, 3.613, 10.863], [3.216, 11.664, 13.022], [10.645, 13.365, 9.493], [5.943, 8.087, 7.074], [12.626, 8.214, 2.557], [8.768, 4.193, 3.006], [4.754, 5.106, 11.471], [14.65, 10.726, 4.177], [9.742, 5.093, 14.655], [9.011, 11.391, 6.252], [5.655, 14.092, 11.997], [3.774, 5.852, 5.328], [6.04, 10.47, 4.219], [0.459, 14.73, 12.25], [8.101, 11.09, 11.755], [5.441, 4.476, 13.784], [2.844, 14.229, 9.648], [11.901, 11.923, 2.224], [11.335, 5.395, 9.15], [5.735, 2.649, 4.517], [11.701, 5.2, 12.775], [12.802, 4.37, 2.526], [13.405, 0.616, 3.15], [3.371, 7.072, 13.762]], "Se": [[9.55, 11.992, 2.574], [7.534, 8.044, 8.811], [13.55, 13.035, 12.092], [3.071, 7.967, 4.523], [13.061, 6.305, 1.123], [14.565, 8.357, 3.877], [14.452, 2.662, 2.296], [0.691, 0.464, 9.877], [8.789, 4.961, 5.26], [12.597, 12.941, 7.862], [14.615, 1.98, 13.233], [7.644, 9.011, 12.806], [9.121, 13.571, 7.534], [3.794, 1.299, 4.448], [7.008, 12.354, 5.244], [8.372, 6.071, 1.62], [10.262, 3.687, 7.82], [4.438, 0.911, 10.55], [4.368, 9.798, 7.576], [1.878, 5.164, 13.617], [6.205, 4.285, 9.881], [5.07, 5.921, 7.316], [7.059, 8.428, 4.995], [12.486, 11.658, 4.499], [12.563, 9.986, 0.907], [3.445, 13.895, 7.362], [5.291, 6.456, 0.281]], "Te": [[11.392, 7.456, 7.564], [11.233, 0.71, 4.605], [1.689, 4.337, 5.778], [5.206, 4.935, 3.414], [12.87, 4.905, 5.01], [8.526, 12.896, 13.589], [13.37, 9.656, 10.194], [7.84, 3.489, 13.542], [9.899, 9.075, 14.126], [0.03, 1.386, 6.585], [6.019, 0.646, 14.434], [1.201, 7.013, 8.1], [11.227, 1.59, 8.901], [2.84, 3.285, 8.01], [2.177, 8.698, 0.574], [13.639, 4.806, 10.188], [10.716, 3.098, 1.544], [5.074, 13.811, 1.765], [0.62, 14.325, 4.457], [3.562, 11.361, 3.543], [6.24, 11.586, 9.971], [2.471, 11.748, 10.334], [1.056, 8.463, 10.459], [2.317, 4.152, 11.316], [6.609, 2.013, 6.934], [0.931, 12.127, 2.258], [0.984, 11.041, 6.502], [2.343, 14.041, 13.857], [8.018, 0.31, 10.996], [10.376, 8.403, 3.794], [7.512, 1.928, 2.791], [4.357, 7.706, 11.44], [11.015, 2.591, 12.581], [10.125, 10.626, 10.132], [9.759, 6.189, 11.083], [12.765, 14.068, 0.979], [3.955, 2.519, 14.601], [0.952, 10.259, 13.482], [6.523, 9.836, 1.573]]}}, "structure_relaxed_by_dft": {"cubic_cell_side_angstrom": 14.822, "positions_angstrom": {"Ge": [[12.47, 0.416, 7.113], [2.336, 8.798, 6.564], [8.582, 10.913, 0.648], [10.767, 6.367, 5.225], [13.287, 2.124, 11.194], [7.017, 14.255, 8.814], [4.189, 1.206, 6.804], [4.37, 11.527, 0.99], [8.046, 10.357, 8.413], [14.505, 12.494, 10.052], [8.538, 3.518, 10.857], [3.255, 11.732, 13.144], [10.641, 13.347, 9.705], [5.918, 8.09, 7.108], [12.643, 8.256, 2.459], [8.734, 4.243, 2.972], [4.874, 5.199, 11.403], [14.648, 10.78, 4.108], [9.865, 5.199, 14.659], [8.997, 11.426, 6.268], [5.724, 14.032, 12.126], [3.8, 5.826, 5.298], [5.931, 10.585, 4.376], [0.608, 0.042, 12.357], [7.984, 11.033, 11.797], [5.585, 4.556, 13.697], [2.918, 14.238, 9.67], [11.822, 11.903, 2.258], [11.285, 5.381, 9.026], [5.752, 2.647, 4.499], [11.905, 5.077, 12.652], [12.811, 4.378, 2.487], [13.353, 0.612, 3.296], [3.49, 7.128, 13.766]], "Se": [[9.473, 11.922, 2.604], [7.432, 8.089, 8.927], [13.658, 13.223, 12.189], [3.102, 7.935, 4.465], [13.072, 6.299, 1.056], [14.65, 8.433, 3.676], [14.442, 2.626, 2.399], [0.76, 0.431, 9.908], [8.761, 5.05, 5.227], [12.711, 12.974, 8.091], [14.811, 2.124, 13.21], [7.485, 8.94, 12.86], [9.206, 13.55, 7.677], [3.797, 1.281, 4.472], [6.999, 12.477, 5.341], [8.433, 6.127, 1.587], [10.201, 3.65, 7.733], [4.498, 0.828, 10.643], [4.278, 9.754, 7.597], [2.103, 5.121, 13.637], [6.356, 4.307, 9.849], [5.115, 5.887, 7.277], [7.133, 8.589, 5.129], [12.469, 11.634, 4.52], [12.528, 10.059, 0.847], [3.516, 13.839, 7.399], [5.462, 6.54, 0.176]], "Te": [[11.287, 7.498, 7.484], [11.202, 0.627, 4.819], [1.752, 4.272, 5.828], [5.172, 4.91, 3.329], [12.88, 4.928, 4.967], [8.445, 12.823, 13.642], [13.504, 9.978, 10.055], [7.961, 3.508, 13.525], [9.766, 8.985, 14.1], [14.796, 1.399, 6.732], [6.145, 0.651, 14.496], [1.102, 6.988, 7.991], [11.143, 1.669, 9.034], [2.915, 3.181, 8.038], [2.306, 8.721, 0.589], [13.586, 4.692, 10.063], [10.7, 3.136, 1.541], [5.151, 13.969, 1.809], [0.578, 14.391, 4.564], [3.408, 11.443, 3.525], [6.212, 11.748, 9.951], [2.408, 11.795, 10.43], [1.012, 8.546, 10.285], [2.41, 4.297, 11.219], [6.703, 1.86, 6.892], [0.885, 12.322, 2.257], [0.928, 11.005, 6.45], [2.407, 14.128, 14.034], [8.096, 0.252, 11.169], [10.425, 8.456, 3.758], [7.524, 1.937, 2.766], [4.385, 7.837, 11.43], [11.145, 2.486, 12.786], [10.049, 10.575, 10.22], [9.839, 6.09, 11.101], [12.652, 14.107, 1.114], [4.09, 2.586, 14.491], [1.031, 10.261, 13.544], [6.427, 9.851, 1.731]]}}, "run_times": ["melt and quench on a learned NEP in LAMMPS, and an anneal on PET-MAD-S 1.6, 6 runs (100 atoms): 1,105 to 1,145 s each on 4 vCPUs (AMD EPYC).", "r²SCAN+rVV10 relaxation in VASP, 6 runs (100 atoms): 768 to 1,789 s each on 16 vCPUs (AMD EPYC).", "r²SCAN response to a field in VASP, 3 runs (100 atoms): 3,252 to 7,181 s each on 16 vCPUs (AMD EPYC).", "r²SCAN+rVV10 force constants in VASP, 3 runs (100 atoms): 691 to 853 s each on 16 vCPUs (AMD EPYC).", "r²SCAN+rVV10 elastic constants in VASP, 6 runs (100 atoms): 1,139 to 1,804 s each on 16 vCPUs (AMD EPYC).", "HSE06 levels in VASP, 4 runs (100 atoms): 159 to 401 s each on 16 vCPUs (AMD EPYC).", "r²SCAN optical spectrum in VASP, 4 runs (100 atoms): 751 to 895 s each on 16 vCPUs (AMD EPYC).", "r²SCAN response to a field in VASP, with no result: 8,760 s on 16 vCPUs (AMD EPYC)."]}